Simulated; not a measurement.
{"formula": "SrMn2As2", "space_group": "P-3m1", "property": "sound speeds, the Debye temperature, and rough estimates of the thermal conductivity", "method": {"name": "Christoffel's equation for sound, starting from the crystal as relaxed in revPBE", "program": "dft", "run_in": "revPBE", "by_quantity": ["Debye temperature, longitudinal speed of sound, transverse speed of sound: revPBE, from the elastic constants"], "in_general": "The elastic constants, from strained cells in the ground state's own method, give the speeds and the Debye temperature. Cahill's model gives the conductivity of a glass, and Slack's formula a rough one for the crystal, with no scattering calculated and the anharmonicity guessed from Poisson's ratio. In our test on 51 measured crystals, with r²SCAN's elastic constants, Slack's was typically off by a factor of 2.6, either way. The ground state's own program gives the stresses. Our own scripts fit the elastic constants to them, and apply the published formulas."}, "values": {"longitudinal_sound_speed_of_a_polycrystal_in_km/s": 4.31, "shear_sound_speed_of_a_polycrystal_in_km/s": 2.58, "Debye_mean_of_the_sound_speeds_in_km/s": 2.84, "highest_sound_speed_in_any_direction_in_km/s": 4.58, "lowest_sound_speed_in_any_direction_in_km/s": 2.23, "acoustic_impedance_of_a_polycrystal_in_MRayl": 21.3, "Debye_temperature_from_the_elastic_constants_in_K": 296, "least_lattice_thermal_conductivity_at_300_K_by_Cahill's_model_in_W/(m_K)": 0.61, "lattice_thermal_conductivity_at_300_K_by_Slack's_formula_in_W/(m_K)": null}, "structure": {"cell": {"a": 4.288, "c": 7.334}, "sites": [["Sr", "1a", 0, 0, 0], ["Mn", "2d", "1/3", "2/3", 0.3879], ["As", "2d", "1/3", "2/3", 0.725]], "relaxed_in": "revPBE", "starting_structure": "a calculated one from the Materials Project"}, "notes_on_the_results": {"notes": ["Sound, from the elastic constants by the DFT code's revPBE: in a polycrystal 4.31 km/s lengthwise and 2.58 in shear, from a bulk modulus of 47.7 GPa, a shear modulus of 32.9 GPa and a density of 4.94 g/cm³. Its acoustic impedance is 21.3 MRayl.", "The three waves' speeds in km/s are 4.27, 2.92 and 2.23 along a; 4.48, 2.66 and 2.66 along c. Over all directions they range from 2.23 to 4.58.", "Debye temperature: 296 K, from a mean speed of 2.84 km/s, which is over the single crystal's directions and weights the slowest waves most.", "Cahill's model gives 0.61 W/(m K) at 300 K for the conductivity that its lattice would have as a glass, which is roughly the least that it could have.", "In revPBE it is a metal, whose electrons carry and scatter heat, so Slack's estimate is left out."]}, "run_times": {"this_calculation": ["revPBE relaxation in a fixed cell for the elastic constants, 5 runs (5 atoms, 2,304 k-points, spin-polarised): from 26 s (2 steps) to 5.4 min (5 steps) on 16 vCPUs, summing to 11 min."]}}